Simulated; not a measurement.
{"material": "amorphous Zr₀.₈P₀.₂O₁.₂₈N₀.₅₅ on GaN", "family": "amorphous insulators on GaN and silicon carbide", "design": {"channel": "GaN", "host": "Zr", "guest": "P", "share": 0.2, "nitrogen": 0.3}, "what": "one periodic stack of amorphous Zr₀.₈P₀.₂O₁.₂₈N₀.₅₅ and GaN(0001), with two interfaces", "formula": "Ga120Zr32H18N144O57P8", "method": "Quenched from the melt with the learned potential PET-MAD, and partly relaxed in r²SCAN with the channel's inner planes held. The barriers use this stack's line-up, HSE06 edges for the channel, and dielectric-dependent PBE0 edges for the vibrating glass. The channel is two mirrored halves, whose backs are capped with hydrogen and face each other across a gap.", "check_against_measurements": {"summary": "Barriers for holes were compared with 18 photoemission values from three groups, mostly of simple oxides on GaN. A change of insulator within one group's values was 0.63 eV off, against 1.03 eV for predicting no change, but among the metal oxides alone it was hardly better than predicting no change. Barriers for electrons failed the same check (1.6 eV off, no better than no change), and oxynitrides, the interface's own dipole and the other properties are unchecked.", "properties": {"barrier for holes": {"bar": "missed, with an error in a change of 0.63 eV, where 0.5 was allowed and predicting no change gives 1.03", "least_change_taken_as_resolved": "0.65 eV"}}, "failed": {"barrier for electrons": "an error in a change of 1.63 eV, against a bar of 0.50 and 1.60 for predicting no change"}}, "known_limit": "Against 12 measured cases on GaN and SiC, ten of this method's conduction edges were within about 0.8 eV, as often high as low. MgO's was about 3 eV too low, and that of an oxide of Al and Ti 1.5 eV too high. So a change in the barrier for electrons between insulators was no better than predicting none.", "caveats": ["By our own rule, a cell is partly crystallised if its cations' strongest Bragg peak is over half a perfect crystal's. Glassy ones have 0.15 to 0.4 of it, and some lie between.", "The hybrid's gaps of these glasses can miss those of real films by about 2 eV either way. Silica's is 9.9 eV against a measured 8.9 (Afanas'ev and Stesmans, 2000), and MgO's barriers on GaN are 2.3 eV for holes and 0.1 for electrons, against a measured 1.2 and 2.8 (Supardan and colleagues, 2019)."], "against_photoemission": "This very pair wasn't compared. In the check's ZrO₂ on GaN, the insulator's conduction edge over the channel's valence edge is 0.32 eV below one group's measured value, and the barrier for holes is 0.75 eV above one group's measured value. Nitrogen moves the valence edge, and this design may miss by another amount.", "quench_ps": 13.8, "partly_crystallised": false, "strongest_bragg_peak_of_the_cations": 0.23, "barriers_ev": {"electrons": 1.109, "holes": 0.173}, "r2scan_gap_at_one_k_point_ev": 1.721, "largest_force_left_ev_angstrom": 0.096, "structure_from_learned_potential": {"lattice_angstrom": [[9.567, 5.524, 0.0], [-9.567, 5.524, 0.0], [0.0, 0.0, 46.712]], "sites_fractional": [["Ga", 0.0077, 0.5072, 0.6012], ["Ga", 0.1728, 0.8375, 0.6041], ["Ga", 0.0066, 0.0013, 0.5995], ["Ga", 0.1744, 0.3384, 0.601], ["Ga", 0.3398, 0.672, 0.6038], ["Ga", 0.3345, 0.1693, 0.6025], ["Ga", 0.5051, 0.5034, 0.6027], ["Ga", 0.6721, 0.8355, 0.5997], ["Ga", 0.5021, 0.9995, 0.6002], ["Ga", 0.6711, 0.3335, 0.5988], ["Ga", 0.8391, 0.6683, 0.6006], ["Ga", 0.8456, 0.1726, 0.5978], ["N", 0.1751, 0.6738, 0.5879], ["N", 0.3365, 0.0038, 0.5882], ["N", 0.1708, 0.1699, 0.5868], ["N", 0.3415, 0.5065, 0.5878], ["N", 0.5057, 0.8363, 0.5869], ["N", 0.5025, 0.3348, 0.5881], ["N", 0.6711, 0.6666, 0.5873], ["N", 0.8394, 0.0021, 0.5866], ["N", 0.6717, 0.1665, 0.5871], ["N", 0.8375, 0.5009, 0.5868], ["N", 0.0059, 0.8331, 0.5873], ["N", 0.009, 0.3412, 0.5862], ["Ga", 0.1686, 0.6683, 0.5461], ["Ga", 0.3328, 0.0002, 0.5458], ["Ga", 0.1675, 0.1675, 0.5451], ["Ga", 0.3347, 0.5017, 0.5459], ["Ga", 0.4999, 0.8329, 0.5452], ["Ga", 0.4993, 0.3335, 0.5456], ["Ga", 0.6669, 0.6658, 0.5453], ["Ga", 0.834, 0.9997, 0.5446], ["Ga", 0.6667, 0.1661, 0.5448], ["Ga", 0.8346, 0.5005, 0.5449], ["Ga", 0.0013, 0.8328, 0.5454], ["Ga", 0.0021, 0.3354, 0.5447], ["N", 0.0, 0.5, 0.5313], ["N", 0.1667, 0.8333, 0.5313], ["N", 0.0, 0.0, 0.5313], ["N", 0.1667, 0.3333, 0.5313], ["N", 0.3333, 0.6667, 0.5313], ["N", 0.3333, 0.1667, 0.5313], ["N", 0.5, 0.5, 0.5313], ["N", 0.6667, 0.8333, 0.5313], ["N", 0.5, 0.0, 0.5313], ["N", 0.6667, 0.3333, 0.5313], ["N", 0.8333, 0.6667, 0.5313], ["N", 0.8333, 0.1667, 0.5313], ["Ga", 0.0, 0.5, 0.4894], ["Ga", 0.1667, 0.8333, 0.4894], ["Ga", 0.0, 0.0, 0.4894], ["Ga", 0.1667, 0.3333, 0.4894], ["Ga", 0.3333, 0.6667, 0.4894], ["Ga", 0.3333, 0.1667, 0.4894], ["Ga", 0.5, 0.5, 0.4894], ["Ga", 0.6667, 0.8333, 0.4894], ["Ga", 0.5, 0.0, 0.4894], ["Ga", 0.6667, 0.3333, 0.4894], ["Ga", 0.8333, 0.6667, 0.4894], ["Ga", 0.8333, 0.1667, 0.4894], ["N", 0.1667, 0.6667, 0.4757], ["N", 0.3333, 1.0, 0.4757], ["N", 0.1667, 0.1667, 0.4757], ["N", 0.3333, 0.5, 0.4757], ["N", 0.5, 0.8333, 0.4757], ["N", 0.5, 0.3333, 0.4757], ["N", 0.6667, 0.6667, 0.4757], ["N", 0.8333, 1.0, 0.4757], ["N", 0.6667, 0.1667, 0.4757], ["N", 0.8333, 0.5, 0.4757], ["N", 0.0, 0.8333, 0.4757], ["N", 1.0, 0.3333, 0.4757], ["Ga", 0.1667, 0.6667, 0.4339], ["Ga", 0.3333, 1.0, 0.4339], ["Ga", 0.1667, 0.1667, 0.4339], ["Ga", 0.3333, 0.5, 0.4339], ["Ga", 0.5, 0.8333, 0.4339], ["Ga", 0.5, 0.3333, 0.4339], ["Ga", 0.6667, 0.6667, 0.4339], ["Ga", 0.8333, 1.0, 0.4339], ["Ga", 0.6667, 0.1667, 0.4339], ["Ga", 0.8333, 0.5, 0.4339], ["Ga", 0.0, 0.8333, 0.4339], ["Ga", 1.0, 0.3333, 0.4339], ["N", 0.0, 0.5, 0.4201], ["N", 0.1667, 0.8333, 0.4201], ["N", 0.0, 0.0, 0.4201], ["N", 0.1667, 0.3333, 0.4201], ["N", 0.3333, 0.6667, 0.4201], ["N", 0.3333, 0.1667, 0.4201], ["N", 0.5, 0.5, 0.4201], ["N", 0.6667, 0.8333, 0.4201], ["N", 0.5, 0.0, 0.4201], ["N", 0.6667, 0.3333, 0.4201], ["N", 0.8333, 0.6667, 0.4201], ["N", 0.8333, 0.1667, 0.4201], ["Ga", 0.0, 0.5, 0.3783], ["Ga", 0.1667, 0.8333, 0.3783], ["Ga", 0.0, 0.0, 0.3783], ["Ga", 0.1667, 0.3333, 0.3783], ["Ga", 0.3333, 0.6667, 0.3783], ["Ga", 0.3333, 0.1667, 0.3783], ["Ga", 0.5, 0.5, 0.3783], ["Ga", 0.6667, 0.8333, 0.3783], ["Ga", 0.5, 0.0, 0.3783], ["Ga", 0.6667, 0.3333, 0.3783], ["Ga", 0.8333, 0.6667, 0.3783], ["Ga", 0.8333, 0.1667, 0.3783], ["N", 0.1667, 0.6667, 0.3645], ["N", 0.3333, 1.0, 0.3645], ["N", 0.1667, 0.1667, 0.3645], ["N", 0.3333, 0.5, 0.3645], ["N", 0.5, 0.8333, 0.3645], ["N", 0.5, 0.3333, 0.3645], ["N", 0.6667, 0.6667, 0.3645], ["N", 0.8333, 1.0, 0.3645], ["N", 0.6667, 0.1667, 0.3645], ["N", 0.8333, 0.5, 0.3645], ["N", 0.0, 0.8333, 0.3645], ["N", 1.0, 0.3333, 0.3645], ["H", 0.3333, 1.0, 0.3427], ["H", 0.1667, 0.1667, 0.3427], ["H", 0.3333, 0.5, 0.3427], ["H", 0.5, 0.8333, 0.3427], ["H", 0.6667, 0.6667, 0.3427], ["H", 0.6667, 0.1667, 0.3427], ["H", 0.8333, 0.5, 0.3427], ["H", 0.0, 0.8333, 0.3427], ["H", 1.0, 0.3333, 0.3427], ["Ga", 0.9971, 0.4969, 0.9989], ["Ga", 0.1669, 0.832, 0.997], ["Ga", 0.0008, 0.9981, 0.9989], ["Ga", 0.1713, 0.3358, 0.0007], ["Ga", 0.3319, 0.6657, 0.0006], ["Ga", 0.3338, 0.1671, 0.9987], ["Ga", 0.5011, 0.4988, 0.0013], ["Ga", 0.6648, 0.8326, 0.0041], ["Ga", 0.4996, 0.9993, 0.0024], ["Ga", 0.6652, 0.3327, 0.0018], ["Ga", 0.8307, 0.6664, 0.9994], ["Ga", 0.8324, 0.1684, 0.0009], ["N", 0.1644, 0.6657, 0.013], ["N", 0.3316, 0.9982, 0.0129], ["N", 0.1661, 0.1639, 0.0135], ["N", 0.3362, 0.5027, 0.0143], ["N", 0.4979, 0.833, 0.0153], ["N", 0.4984, 0.3318, 0.0144], ["N", 0.666, 0.6663, 0.0146], ["N", 0.8344, 0.0004, 0.0131], ["N", 0.6653, 0.1638, 0.0146], ["N", 0.8333, 0.5022, 0.0137], ["N", 0.001, 0.8324, 0.0124], ["N", 0.0014, 0.3333, 0.014], ["Ga", 0.166, 0.6668, 0.055], ["Ga", 0.3321, 0.9995, 0.0552], ["Ga", 0.1667, 0.1661, 0.0553], ["Ga", 0.3337, 0.5005, 0.0559], ["Ga", 0.4989, 0.833, 0.0567], ["Ga", 0.4993, 0.3326, 0.0559], ["Ga", 0.6669, 0.6658, 0.0562], ["Ga", 0.8349, 0.001, 0.0557], ["Ga", 0.6667, 0.1663, 0.0563], ["Ga", 0.8342, 0.5009, 0.0554], ["Ga", 0.0007, 0.8334, 0.0548], ["Ga", 0.0007, 0.3341, 0.0556], ["N", 0.0, 0.5, 0.0693], ["N", 0.1667, 0.8333, 0.0693], ["N", 0.0, 0.0, 0.0693], ["N", 0.1667, 0.3333, 0.0693], ["N", 0.3333, 0.6667, 0.0693], ["N", 0.3333, 0.1667, 0.0693], ["N", 0.5, 0.5, 0.0693], ["N", 0.6667, 0.8333, 0.0693], ["N", 0.5, 0.0, 0.0693], ["N", 0.6667, 0.3333, 0.0693], ["N", 0.8333, 0.6667, 0.0693], ["N", 0.8333, 0.1667, 0.0693], ["Ga", 0.0, 0.5, 0.1112], ["Ga", 0.1667, 0.8333, 0.1112], ["Ga", 0.0, 0.0, 0.1112], ["Ga", 0.1667, 0.3333, 0.1112], ["Ga", 0.3333, 0.6667, 0.1112], ["Ga", 0.3333, 0.1667, 0.1112], ["Ga", 0.5, 0.5, 0.1112], ["Ga", 0.6667, 0.8333, 0.1112], ["Ga", 0.5, 0.0, 0.1112], ["Ga", 0.6667, 0.3333, 0.1112], ["Ga", 0.8333, 0.6667, 0.1112], ["Ga", 0.8333, 0.1667, 0.1112], ["N", 0.1667, 0.6667, 0.1249], ["N", 0.3333, 1.0, 0.1249], ["N", 0.1667, 0.1667, 0.1249], ["N", 0.3333, 0.5, 0.1249], ["N", 0.5, 0.8333, 0.1249], ["N", 0.5, 0.3333, 0.1249], ["N", 0.6667, 0.6667, 0.1249], ["N", 0.8333, 1.0, 0.1249], ["N", 0.6667, 0.1667, 0.1249], ["N", 0.8333, 0.5, 0.1249], ["N", 0.0, 0.8333, 0.1249], ["N", 1.0, 0.3333, 0.1249], ["Ga", 0.1667, 0.6667, 0.1668], ["Ga", 0.3333, 1.0, 0.1668], ["Ga", 0.1667, 0.1667, 0.1668], ["Ga", 0.3333, 0.5, 0.1668], ["Ga", 0.5, 0.8333, 0.1668], ["Ga", 0.5, 0.3333, 0.1668], ["Ga", 0.6667, 0.6667, 0.1668], ["Ga", 0.8333, 1.0, 0.1668], ["Ga", 0.6667, 0.1667, 0.1668], ["Ga", 0.8333, 0.5, 0.1668], ["Ga", 0.0, 0.8333, 0.1668], ["Ga", 1.0, 0.3333, 0.1668], ["N", 0.0, 0.5, 0.1805], ["N", 0.1667, 0.8333, 0.1805], ["N", 0.0, 0.0, 0.1805], ["N", 0.1667, 0.3333, 0.1805], ["N", 0.3333, 0.6667, 0.1805], ["N", 0.3333, 0.1667, 0.1805], ["N", 0.5, 0.5, 0.1805], ["N", 0.6667, 0.8333, 0.1805], ["N", 0.5, 0.0, 0.1805], ["N", 0.6667, 0.3333, 0.1805], ["N", 0.8333, 0.6667, 0.1805], ["N", 0.8333, 0.1667, 0.1805], ["Ga", 0.0, 0.5, 0.2224], ["Ga", 0.1667, 0.8333, 0.2224], ["Ga", 0.0, 0.0, 0.2224], ["Ga", 0.1667, 0.3333, 0.2224], ["Ga", 0.3333, 0.6667, 0.2224], ["Ga", 0.3333, 0.1667, 0.2224], ["Ga", 0.5, 0.5, 0.2224], ["Ga", 0.6667, 0.8333, 0.2224], ["Ga", 0.5, 0.0, 0.2224], ["Ga", 0.6667, 0.3333, 0.2224], ["Ga", 0.8333, 0.6667, 0.2224], ["Ga", 0.8333, 0.1667, 0.2224], ["N", 0.1667, 0.6667, 0.2361], ["N", 0.3333, 1.0, 0.2361], ["N", 0.1667, 0.1667, 0.2361], ["N", 0.3333, 0.5, 0.2361], ["N", 0.5, 0.8333, 0.2361], ["N", 0.5, 0.3333, 0.2361], ["N", 0.6667, 0.6667, 0.2361], ["N", 0.8333, 1.0, 0.2361], ["N", 0.6667, 0.1667, 0.2361], ["N", 0.8333, 0.5, 0.2361], ["N", 0.0, 0.8333, 0.2361], ["N", 1.0, 0.3333, 0.2361], ["H", 0.3333, 1.0, 0.2579], ["H", 0.1667, 0.1667, 0.2579], ["H", 0.3333, 0.5, 0.2579], ["H", 0.5, 0.8333, 0.2579], ["H", 0.6667, 0.6667, 0.2579], ["H", 0.6667, 0.1667, 0.2579], ["H", 0.8333, 0.5, 0.2579], ["H", 0.0, 0.8333, 0.2579], ["H", 1.0, 0.3333, 0.2579], ["N", 0.1808, 0.853, 0.646], ["Zr", 0.3575, 0.8532, 0.6693], ["N", 0.1686, 0.8345, 0.9552], ["O", 0.5271, 0.8293, 0.9183], ["O", 0.0259, 0.1086, 0.6876], ["O", 0.8121, 0.6929, 0.9605], ["O", 0.5114, 0.7936, 0.8614], ["O", 0.8412, 0.6481, 0.641], ["N", 0.9095, 0.0667, 0.7915], ["O", 0.8639, 0.1899, 0.6382], ["O", 0.1472, 0.2807, 0.8042], ["N", 0.6614, 0.3598, 0.7967], ["N", 0.6597, 0.8959, 0.7661], ["Zr", 0.3554, 0.3441, 0.9357], ["O", 0.2862, 0.821, 0.8013], ["Zr", 0.9824, 0.8239, 0.9308], ["O", 0.95, 0.2122, 0.8369], ["O", 0.7129, 0.7427, 0.6908], ["Zr", 0.8214, 0.7228, 0.7234], ["O", 0.9858, 0.8517, 0.6903], ["N", 0.1943, 0.3335, 0.9607], ["Zr", 0.1524, 0.644, 0.9369], ["O", 0.1478, 0.1136, 0.8613], ["O", 0.6229, 0.82, 0.9632], ["Zr", 0.8551, 0.926, 0.6681], ["Zr", 0.2494, 0.1751, 0.7835], ["Zr", 0.2875, 0.5986, 0.7187], ["O", 0.6587, 0.3248, 0.9069], ["O", 0.3924, 0.5236, 0.6953], ["N", 0.388, 0.2142, 0.8981], ["O", 0.8035, 0.5588, 0.748], ["Zr", 0.6276, 0.9731, 0.8789], ["P", 0.5768, 0.2269, 0.7761], ["O", 0.1274, 0.399, 0.7003], ["P", 0.8348, 0.9952, 0.7621], ["O", 0.3152, 0.1765, 0.6426], ["O", 0.8887, 0.8964, 0.7507], ["Zr", 0.6922, 0.5591, 0.7844], ["O", 0.0481, 0.592, 0.784], ["Zr", 0.0266, 0.3648, 0.6607], ["N", 0.3495, 0.6948, 0.9596], ["Zr", 0.7518, 0.2864, 0.8282], ["O", 0.2952, 0.9775, 0.6964], ["Zr", 0.034, 0.6037, 0.8729], ["O", 0.0863, 0.7542, 0.8468], ["O", 0.7339, 0.0111, 0.6817], ["Zr", 0.4535, 0.8966, 0.78], ["Zr", 0.6396, 0.6711, 0.9341], ["N", 0.3529, 0.1753, 0.9583], ["Zr", 0.621, 0.9726, 0.7193], ["O", 0.8839, 0.43, 0.8551], ["Zr", 0.3715, 0.6106, 0.8766], ["O", 0.5088, 0.0709, 0.8976], ["O", 0.3036, 0.5214, 0.8396], ["Zr", 0.6905, 0.1555, 0.6603], ["O", 0.824, 0.0106, 0.8872], ["O", 0.5098, 0.0104, 0.6408], ["O", 0.9872, 0.6527, 0.9117], ["O", 0.7993, 0.7645, 0.9096], ["P", 0.491, 0.8268, 0.9501], ["O", 0.0074, 0.9831, 0.6389], ["O", 0.9503, 0.424, 0.7424], ["O", 0.8441, 0.5752, 0.694], ["Zr", 0.0256, 0.6776, 0.6663], ["Zr", 0.3346, 0.0223, 0.9337], ["N", 0.1753, 0.4621, 0.7614], ["P", 0.2143, 0.1227, 0.8908], ["N", 0.3774, 0.7114, 0.6435], ["O", 0.5699, 0.2577, 0.8563], ["N", 0.4242, 0.1817, 0.7643], ["N", 0.0155, 0.5211, 0.6419], ["O", 0.1536, 0.9821, 0.7986], ["Zr", 0.0481, 0.2178, 0.723], ["N", 0.8427, 0.0979, 0.7371], ["O", 0.517, 0.4996, 0.9612], ["Zr", 0.5217, 0.6915, 0.6668], ["O", 0.5925, 0.3524, 0.6988], ["Zr", 0.3265, 0.5066, 0.7962], ["O", 0.9448, 0.271, 0.9088], ["N", 0.1813, 0.3467, 0.6413], ["N", 0.9934, 0.4863, 0.9582], ["O", 0.4986, 0.9678, 0.9594], ["Zr", 0.1717, 0.0235, 0.6712], ["P", 0.5371, 0.2236, 0.8875], ["Zr", 0.6803, 0.4813, 0.6619], ["O", 0.6554, 0.2414, 0.7467], ["O", 0.586, 0.1096, 0.7939], ["O", 0.5668, 0.0964, 0.6963], ["P", 0.0336, 0.4577, 0.7708], ["O", 0.8404, 0.3125, 0.6873], ["P", 0.5735, 0.7231, 0.7668], ["O", 0.4067, 0.3896, 0.7915], ["Zr", 0.4366, 0.1537, 0.7179], ["O", 0.9906, 0.9987, 0.9577], ["N", 0.1616, 0.2182, 0.9081], ["Zr", 0.33, 0.3544, 0.6663], ["Zr", 0.8202, 0.3335, 0.9372], ["O", 0.3013, 0.2089, 0.6978], ["O", 0.1587, 0.1711, 0.7482], ["N", 0.1611, 0.976, 0.907], ["Zr", 0.0815, 0.7807, 0.8052], ["O", 0.6915, 0.8292, 0.6392], ["N", 0.9394, 0.3318, 0.7944], ["Zr", 0.0206, 0.1894, 0.9421], ["O", 0.6829, 0.1029, 0.8483], ["O", 0.5707, 0.6641, 0.7984], ["P", 0.9855, 0.2195, 0.804], ["O", 0.4661, 0.5395, 0.908], ["O", 0.6724, 0.3221, 0.6398], ["Zr", 0.9935, 0.176, 0.876], ["O", 0.453, 0.9681, 0.7425], ["N", 0.6378, 0.6505, 0.7482], ["O", 0.842, 0.181, 0.9608], ["N", 0.4651, 0.7894, 0.7007], ["N", 0.4132, 0.6877, 0.7633], ["O", 0.6831, 0.3165, 0.9639], ["N", 0.518, 0.5024, 0.6456], ["Zr", 0.7874, 0.4011, 0.7199], ["O", 0.8637, 0.6879, 0.8027], ["O", 0.1781, 0.6761, 0.6945], ["N", 0.203, 0.6115, 0.8947]]}, "structure_after_r2scan": {"lattice_angstrom": [[9.567, 5.524, 0.0], [-9.567, 5.524, 0.0], [0.0, 0.0, 46.712]], "sites_fractional": [["Ga", 0.0042, 0.5026, 0.6014], ["Ga", 0.1686, 0.8344, 0.6035], ["Ga", 0.0031, 0.0015, 0.6], ["Ga", 0.172, 0.3368, 0.6011], ["Ga", 0.3382, 0.6718, 0.6036], ["Ga", 0.3323, 0.1673, 0.6017], ["Ga", 0.5027, 0.5026, 0.6022], ["Ga", 0.6706, 0.835, 0.6002], ["Ga", 0.4985, 0.9982, 0.5998], ["Ga", 0.6683, 0.3331, 0.5979], ["Ga", 0.8366, 0.6668, 0.6002], ["Ga", 0.8391, 0.1691, 0.5981], ["N", 0.1714, 0.6706, 0.5878], ["N", 0.3328, 0.0013, 0.5876], ["N", 0.1682, 0.1682, 0.5867], ["N", 0.3388, 0.5054, 0.5877], ["N", 0.5046, 0.836, 0.5868], ["N", 0.4996, 0.334, 0.5874], ["N", 0.6693, 0.6664, 0.5871], ["N", 0.8368, 0.0011, 0.5864], ["N", 0.668, 0.1654, 0.5865], ["N", 0.836, 0.4999, 0.5863], ["N", 0.0029, 0.8336, 0.5874], ["N", 0.0049, 0.3367, 0.5864], ["Ga", 0.1681, 0.6678, 0.5461], ["Ga", 0.3323, 0.9998, 0.5457], ["Ga", 0.1669, 0.1673, 0.5452], ["Ga", 0.3344, 0.5015, 0.5459], ["Ga", 0.5, 0.8329, 0.5453], ["Ga", 0.4989, 0.3335, 0.5454], ["Ga", 0.6667, 0.666, 0.5454], ["Ga", 0.8338, 0.9996, 0.5448], ["Ga", 0.6664, 0.1659, 0.5447], ["Ga", 0.8346, 0.5005, 0.5449], ["Ga", 0.001, 0.8332, 0.5455], ["Ga", 0.0016, 0.3348, 0.545], ["N", 0.0, 0.5, 0.5313], ["N", 0.1667, 0.8333, 0.5313], ["N", 0.0, 0.0, 0.5313], ["N", 0.1667, 0.3333, 0.5313], ["N", 0.3333, 0.6667, 0.5313], ["N", 0.3333, 0.1667, 0.5313], ["N", 0.5, 0.5, 0.5313], ["N", 0.6667, 0.8333, 0.5313], ["N", 0.5, 0.0, 0.5313], ["N", 0.6667, 0.3333, 0.5313], ["N", 0.8333, 0.6667, 0.5313], ["N", 0.8333, 0.1667, 0.5313], ["Ga", 0.0, 0.5, 0.4894], ["Ga", 0.1667, 0.8333, 0.4894], ["Ga", 0.0, 0.0, 0.4894], ["Ga", 0.1667, 0.3333, 0.4894], ["Ga", 0.3333, 0.6667, 0.4894], ["Ga", 0.3333, 0.1667, 0.4894], ["Ga", 0.5, 0.5, 0.4894], ["Ga", 0.6667, 0.8333, 0.4894], ["Ga", 0.5, 0.0, 0.4894], ["Ga", 0.6667, 0.3333, 0.4894], ["Ga", 0.8333, 0.6667, 0.4894], ["Ga", 0.8333, 0.1667, 0.4894], ["N", 0.1667, 0.6667, 0.4757], ["N", 0.3333, 1.0, 0.4757], ["N", 0.1667, 0.1667, 0.4757], ["N", 0.3333, 0.5, 0.4757], ["N", 0.5, 0.8333, 0.4757], ["N", 0.5, 0.3333, 0.4757], ["N", 0.6667, 0.6667, 0.4757], ["N", 0.8333, 1.0, 0.4757], ["N", 0.6667, 0.1667, 0.4757], ["N", 0.8333, 0.5, 0.4757], ["N", 0.0, 0.8333, 0.4757], ["N", 1.0, 0.3333, 0.4757], ["Ga", 0.1667, 0.6667, 0.4339], ["Ga", 0.3333, 1.0, 0.4339], ["Ga", 0.1667, 0.1667, 0.4339], ["Ga", 0.3333, 0.5, 0.4339], ["Ga", 0.5, 0.8333, 0.4339], ["Ga", 0.5, 0.3333, 0.4339], ["Ga", 0.6667, 0.6667, 0.4339], ["Ga", 0.8333, 1.0, 0.4339], ["Ga", 0.6667, 0.1667, 0.4339], ["Ga", 0.8333, 0.5, 0.4339], ["Ga", 0.0, 0.8333, 0.4339], ["Ga", 1.0, 0.3333, 0.4339], ["N", 0.0, 0.5, 0.4201], ["N", 0.1667, 0.8333, 0.4201], ["N", 0.0, 0.0, 0.4201], ["N", 0.1667, 0.3333, 0.4201], ["N", 0.3333, 0.6667, 0.4201], ["N", 0.3333, 0.1667, 0.4201], ["N", 0.5, 0.5, 0.4201], ["N", 0.6667, 0.8333, 0.4201], ["N", 0.5, 0.0, 0.4201], ["N", 0.6667, 0.3333, 0.4201], ["N", 0.8333, 0.6667, 0.4201], ["N", 0.8333, 0.1667, 0.4201], ["Ga", 0.0, 0.5, 0.3783], ["Ga", 0.1667, 0.8333, 0.3783], ["Ga", 0.0, 0.0, 0.3783], ["Ga", 0.1667, 0.3333, 0.3783], ["Ga", 0.3333, 0.6667, 0.3783], ["Ga", 0.3333, 0.1667, 0.3783], ["Ga", 0.5, 0.5, 0.3783], ["Ga", 0.6667, 0.8333, 0.3783], ["Ga", 0.5, 0.0, 0.3783], ["Ga", 0.6667, 0.3333, 0.3783], ["Ga", 0.8333, 0.6667, 0.3783], ["Ga", 0.8333, 0.1667, 0.3783], ["N", 0.1667, 0.6667, 0.3645], ["N", 0.3333, 1.0, 0.3645], ["N", 0.1667, 0.1667, 0.3645], ["N", 0.3333, 0.5, 0.3645], ["N", 0.5, 0.8333, 0.3645], ["N", 0.5, 0.3333, 0.3645], ["N", 0.6667, 0.6667, 0.3645], ["N", 0.8333, 1.0, 0.3645], ["N", 0.6667, 0.1667, 0.3645], ["N", 0.8333, 0.5, 0.3645], ["N", 0.0, 0.8333, 0.3645], ["N", 1.0, 0.3333, 0.3645], ["H", 0.3333, 1.0, 0.3427], ["H", 0.1667, 0.1667, 0.3427], ["H", 0.3333, 0.5, 0.3427], ["H", 0.5, 0.8333, 0.3427], ["H", 0.6667, 0.6667, 0.3427], ["H", 0.6667, 0.1667, 0.3427], ["H", 0.8333, 0.5, 0.3427], ["H", 0.0, 0.8333, 0.3427], ["H", 1.0, 0.3333, 0.3427], ["Ga", 0.994, 0.4951, 0.9982], ["Ga", 0.1646, 0.8306, 0.9964], ["Ga", 0.9988, 0.9974, 0.9986], ["Ga", 0.1694, 0.3352, 0.0003], ["Ga", 0.3296, 0.6645, 1.0], ["Ga", 0.3315, 0.1663, 0.9984], ["Ga", 0.4992, 0.4979, 0.001], ["Ga", 0.6625, 0.8318, 0.0034], ["Ga", 0.4979, 0.9985, 0.0019], ["Ga", 0.6629, 0.3316, 0.0014], ["Ga", 0.8281, 0.6656, 0.9991], ["Ga", 0.83, 0.1672, 0.001], ["N", 0.1621, 0.6641, 0.0126], ["N", 0.3301, 0.9973, 0.0126], ["N", 0.1641, 0.1633, 0.0135], ["N", 0.3347, 0.5021, 0.0141], ["N", 0.4961, 0.8322, 0.015], ["N", 0.4966, 0.3311, 0.0143], ["N", 0.6639, 0.6661, 0.0144], ["N", 0.8321, 0.9991, 0.0131], ["N", 0.6633, 0.1632, 0.0146], ["N", 0.831, 0.5011, 0.0134], ["N", 0.999, 0.8317, 0.0122], ["N", 0.9991, 0.3323, 0.0139], ["Ga", 0.1655, 0.6666, 0.0547], ["Ga", 0.3319, 0.9994, 0.0549], ["Ga", 0.1665, 0.1661, 0.0551], ["Ga", 0.3335, 0.5004, 0.0557], ["Ga", 0.4987, 0.8329, 0.0564], ["Ga", 0.4991, 0.3326, 0.0557], ["Ga", 0.6666, 0.6658, 0.056], ["Ga", 0.8345, 0.0007, 0.0556], ["Ga", 0.6664, 0.1662, 0.0562], ["Ga", 0.8339, 0.5008, 0.0552], ["Ga", 0.0005, 0.8332, 0.0546], ["Ga", 0.0006, 0.3341, 0.0554], ["N", 0.0, 0.5, 0.0693], ["N", 0.1667, 0.8333, 0.0693], ["N", 0.0, 0.0, 0.0693], ["N", 0.1667, 0.3333, 0.0693], ["N", 0.3333, 0.6667, 0.0693], ["N", 0.3333, 0.1667, 0.0693], ["N", 0.5, 0.5, 0.0693], ["N", 0.6667, 0.8333, 0.0693], ["N", 0.5, 0.0, 0.0693], ["N", 0.6667, 0.3333, 0.0693], ["N", 0.8333, 0.6667, 0.0693], ["N", 0.8333, 0.1667, 0.0693], ["Ga", 0.0, 0.5, 0.1112], ["Ga", 0.1667, 0.8333, 0.1112], ["Ga", 0.0, 0.0, 0.1112], ["Ga", 0.1667, 0.3333, 0.1112], ["Ga", 0.3333, 0.6667, 0.1112], ["Ga", 0.3333, 0.1667, 0.1112], ["Ga", 0.5, 0.5, 0.1112], ["Ga", 0.6667, 0.8333, 0.1112], ["Ga", 0.5, 0.0, 0.1112], ["Ga", 0.6667, 0.3333, 0.1112], ["Ga", 0.8333, 0.6667, 0.1112], ["Ga", 0.8333, 0.1667, 0.1112], ["N", 0.1667, 0.6667, 0.1249], ["N", 0.3333, 1.0, 0.1249], ["N", 0.1667, 0.1667, 0.1249], ["N", 0.3333, 0.5, 0.1249], ["N", 0.5, 0.8333, 0.1249], ["N", 0.5, 0.3333, 0.1249], ["N", 0.6667, 0.6667, 0.1249], ["N", 0.8333, 1.0, 0.1249], ["N", 0.6667, 0.1667, 0.1249], ["N", 0.8333, 0.5, 0.1249], ["N", 0.0, 0.8333, 0.1249], ["N", 1.0, 0.3333, 0.1249], ["Ga", 0.1667, 0.6667, 0.1668], ["Ga", 0.3333, 1.0, 0.1668], ["Ga", 0.1667, 0.1667, 0.1668], ["Ga", 0.3333, 0.5, 0.1668], ["Ga", 0.5, 0.8333, 0.1668], ["Ga", 0.5, 0.3333, 0.1668], ["Ga", 0.6667, 0.6667, 0.1668], ["Ga", 0.8333, 1.0, 0.1668], ["Ga", 0.6667, 0.1667, 0.1668], ["Ga", 0.8333, 0.5, 0.1668], ["Ga", 0.0, 0.8333, 0.1668], ["Ga", 1.0, 0.3333, 0.1668], ["N", 0.0, 0.5, 0.1805], ["N", 0.1667, 0.8333, 0.1805], ["N", 0.0, 0.0, 0.1805], ["N", 0.1667, 0.3333, 0.1805], ["N", 0.3333, 0.6667, 0.1805], ["N", 0.3333, 0.1667, 0.1805], ["N", 0.5, 0.5, 0.1805], ["N", 0.6667, 0.8333, 0.1805], ["N", 0.5, 0.0, 0.1805], ["N", 0.6667, 0.3333, 0.1805], ["N", 0.8333, 0.6667, 0.1805], ["N", 0.8333, 0.1667, 0.1805], ["Ga", 0.0, 0.5, 0.2224], ["Ga", 0.1667, 0.8333, 0.2224], ["Ga", 0.0, 0.0, 0.2224], ["Ga", 0.1667, 0.3333, 0.2224], ["Ga", 0.3333, 0.6667, 0.2224], ["Ga", 0.3333, 0.1667, 0.2224], ["Ga", 0.5, 0.5, 0.2224], ["Ga", 0.6667, 0.8333, 0.2224], ["Ga", 0.5, 0.0, 0.2224], ["Ga", 0.6667, 0.3333, 0.2224], ["Ga", 0.8333, 0.6667, 0.2224], ["Ga", 0.8333, 0.1667, 0.2224], ["N", 0.1667, 0.6667, 0.2361], ["N", 0.3333, 1.0, 0.2361], ["N", 0.1667, 0.1667, 0.2361], ["N", 0.3333, 0.5, 0.2361], ["N", 0.5, 0.8333, 0.2361], ["N", 0.5, 0.3333, 0.2361], ["N", 0.6667, 0.6667, 0.2361], ["N", 0.8333, 1.0, 0.2361], ["N", 0.6667, 0.1667, 0.2361], ["N", 0.8333, 0.5, 0.2361], ["N", 0.0, 0.8333, 0.2361], ["N", 1.0, 0.3333, 0.2361], ["H", 0.3333, 1.0, 0.2579], ["H", 0.1667, 0.1667, 0.2579], ["H", 0.3333, 0.5, 0.2579], ["H", 0.5, 0.8333, 0.2579], ["H", 0.6667, 0.6667, 0.2579], ["H", 0.6667, 0.1667, 0.2579], ["H", 0.8333, 0.5, 0.2579], ["H", 0.0, 0.8333, 0.2579], ["H", 1.0, 0.3333, 0.2579], ["N", 0.1668, 0.8403, 0.6451], ["Zr", 0.3513, 0.8514, 0.6693], ["N", 0.1637, 0.8314, 0.9546], ["O", 0.5178, 0.8296, 0.9178], ["O", 0.9833, 0.1482, 0.6873], ["O", 0.8064, 0.6898, 0.9603], ["O", 0.4896, 0.7812, 0.8606], ["O", 0.8389, 0.6404, 0.6398], ["N", 0.8837, 0.0575, 0.7925], ["O", 0.8429, 0.1741, 0.6383], ["O", 0.1209, 0.2674, 0.8045], ["N", 0.6344, 0.3468, 0.7949], ["N", 0.6334, 0.8793, 0.7672], ["Zr", 0.3482, 0.3426, 0.9357], ["O", 0.26, 0.7963, 0.8002], ["Zr", 0.9757, 0.8186, 0.9308], ["O", 0.9278, 0.2042, 0.838], ["O", 0.706, 0.7561, 0.6917], ["Zr", 0.8111, 0.7284, 0.7233], ["O", 0.9758, 0.8844, 0.6924], ["N", 0.1876, 0.3349, 0.9603], ["Zr", 0.145, 0.6375, 0.9363], ["O", 0.1364, 0.1078, 0.8618], ["O", 0.6176, 0.8177, 0.9625], ["Zr", 0.8485, 0.948, 0.6697], ["Zr", 0.2121, 0.1579, 0.7806], ["Zr", 0.2793, 0.596, 0.7177], ["O", 0.6493, 0.3179, 0.9062], ["O", 0.3813, 0.5162, 0.6941], ["N", 0.3769, 0.2115, 0.8981], ["O", 0.7924, 0.5559, 0.7472], ["Zr", 0.6068, 0.9626, 0.8773], ["P", 0.5449, 0.2123, 0.7749], ["O", 0.1137, 0.4098, 0.7004], ["P", 0.8078, 0.9824, 0.7635], ["O", 0.3108, 0.1699, 0.6414], ["O", 0.8667, 0.8876, 0.753], ["Zr", 0.6762, 0.5507, 0.7838], ["O", 0.0185, 0.5784, 0.7801], ["Zr", 0.0157, 0.3385, 0.6618], ["N", 0.3435, 0.6915, 0.9589], ["Zr", 0.7247, 0.2764, 0.8275], ["O", 0.2742, 0.9618, 0.6962], ["Zr", 0.0156, 0.5909, 0.8725], ["O", 0.0712, 0.7404, 0.8462], ["O", 0.7022, 0.0041, 0.6812], ["Zr", 0.4311, 0.8822, 0.7798], ["Zr", 0.6333, 0.6677, 0.9337], ["N", 0.3454, 0.1732, 0.958], ["Zr", 0.6007, 0.9675, 0.7197], ["O", 0.8614, 0.4218, 0.8539], ["Zr", 0.3558, 0.5966, 0.876], ["O", 0.4944, 0.0648, 0.8967], ["O", 0.2854, 0.5062, 0.8397], ["Zr", 0.673, 0.1561, 0.6608], ["O", 0.8026, 0.0011, 0.8851], ["O", 0.4968, 0.011, 0.6398], ["O", 0.9803, 0.6502, 0.9114], ["O", 0.7936, 0.7631, 0.9095], ["P", 0.4851, 0.8247, 0.9498], ["O", 0.0008, 0.9927, 0.6397], ["O", 0.9177, 0.3855, 0.7419], ["O", 0.8367, 0.5794, 0.6936], ["Zr", 0.019, 0.6557, 0.6653], ["Zr", 0.3271, 0.0196, 0.9338], ["N", 0.1452, 0.442, 0.7607], ["P", 0.2034, 0.1184, 0.8913], ["N", 0.3736, 0.7116, 0.6431], ["O", 0.5521, 0.2526, 0.8561], ["N", 0.3918, 0.1656, 0.7629], ["N", 0.0067, 0.502, 0.6418], ["O", 0.1247, 0.9611, 0.7947], ["Zr", 0.0142, 0.2388, 0.7271], ["N", 0.8109, 0.0809, 0.738], ["O", 0.5097, 0.4965, 0.9611], ["Zr", 0.5168, 0.6902, 0.6666], ["O", 0.5763, 0.3461, 0.6968], ["Zr", 0.3008, 0.4898, 0.7955], ["O", 0.9313, 0.2617, 0.9087], ["N", 0.179, 0.3422, 0.6413], ["N", 0.9849, 0.4809, 0.9575], ["O", 0.4934, 0.9658, 0.9594], ["Zr", 0.161, 0.0095, 0.6688], ["P", 0.5248, 0.2189, 0.8875], ["Zr", 0.6759, 0.4811, 0.661], ["O", 0.6222, 0.2294, 0.745], ["O", 0.5564, 0.0966, 0.7926], ["O", 0.5378, 0.0819, 0.6952], ["P", 0.0057, 0.4408, 0.7703], ["O", 0.8209, 0.3121, 0.6874], ["P", 0.5512, 0.7068, 0.7665], ["O", 0.3723, 0.3695, 0.7882], ["Zr", 0.411, 0.1401, 0.7174], ["O", 0.9864, 0.998, 0.9578], ["N", 0.1502, 0.2132, 0.9084], ["Zr", 0.3286, 0.3483, 0.6659], ["Zr", 0.8101, 0.326, 0.9371], ["O", 0.2798, 0.1926, 0.6958], ["O", 0.1251, 0.1659, 0.7456], ["N", 0.1524, 0.9711, 0.9069], ["Zr", 0.0605, 0.7653, 0.8043], ["O", 0.6893, 0.8302, 0.6394], ["N", 0.9151, 0.3219, 0.7953], ["Zr", 0.0135, 0.1872, 0.9424], ["O", 0.6552, 0.0892, 0.8461], ["O", 0.5467, 0.6432, 0.7976], ["P", 0.9602, 0.2091, 0.8053], ["O", 0.4597, 0.5364, 0.9078], ["O", 0.6639, 0.3224, 0.6383], ["Zr", 0.9774, 0.1645, 0.876], ["O", 0.4262, 0.9511, 0.7424], ["N", 0.6224, 0.6423, 0.7473], ["O", 0.8335, 0.1764, 0.9609], ["N", 0.4513, 0.7814, 0.6999], ["N", 0.3911, 0.6689, 0.7623], ["O", 0.6733, 0.3127, 0.9634], ["N", 0.5146, 0.5024, 0.6445], ["Zr", 0.7643, 0.3983, 0.72], ["O", 0.8441, 0.6728, 0.8035], ["O", 0.1717, 0.6752, 0.6941], ["N", 0.1862, 0.5967, 0.8943]]}, "definitions": "The barrier for holes is the channel's valence edge less the insulator's, and that for electrons is the insulator's conduction edge less the channel's. By our own rule, the glass's valence edge passes over one filled level for every 20 anions, which in oxides usually puts it 0.2 to 0.7 eV under the highest, and with nitrogen can put it further. Its conduction edge passes over up to as many empty levels that are spread over fewer than ten atoms.", "run_times": ["r²SCAN and HSE06 on the channel's crystal (4 atoms): 11 s on 16 vCPUs (Intel Xeon).", "melt, quench and vibrations of the glass with PET-MAD, 6 runs (99 atoms): 2,165 to 2,662 s each on 4 vCPUs (AMD EPYC).", "r²SCAN relaxation of the glass in the DFT code, 6 runs (99 atoms): 220 to 356 s each on 16 vCPUs (AMD EPYC, Intel Xeon).", "levels of the glass in the DFT code, once with HSE06 and twice with dielectric-dependent PBE0, 6 runs (99 atoms): 298 to 608 s each on 16 vCPUs (Intel Xeon).", "melt and quench of the insulator on the channel with PET-MAD, 10 runs (289 atoms): 1,071 to 1,957 s each on 16 vCPUs (AMD EPYC).", "r²SCAN relaxation of the stack in the DFT code, 10 runs (379 atoms): 450 to 941 s each on 16 vCPUs (Intel Xeon)."]}